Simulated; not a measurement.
{"title": "AlCl₃(g) → AlCl₂* + Cl*, at the two atoms of one dimer (bare Si and bare Si) on otherwise H-covered Si(001)-2×1", "sort": "dissociative adsorption", "process": "epitaxy on Si from the vapour, or its doping, pretreatment or contamination", "equation": "AlCl₃(g) → AlCl₂* + Cl*", "surface": "H-covered Si(001)-2×1: rows of dimers, eight to a cell. Each dangling bond bears H, except at the reacting site. The site is the two atoms of one dimer (Si and Si), which are bare. What it costs to uncover a site isn't counted. In the equation, * marks a group on the surface.", "molecules": ["aluminium trichloride"], "series": [{"series": "dissociative adsorption, as the reaction changes (crystal: Si; face: (001)-2×1; cover of the other sites: H; at the two atoms of one dimer (bare Si and bare Si))", "what_changes": "the reaction", "here": "AlCl₃(g) → AlCl₂* + Cl*"}, {"series": "dissociative adsorption, as the crystal changes (reaction: AlCl₃(g) → AlCl₂* + Cl*; face: (001)-2×1; cover of the other sites: H; site: the two atoms of one dimer)", "what_changes": "the crystal", "here": "Si, at the two atoms of one dimer (bare Si and bare Si)"}, {"series": "dissociative adsorption, as the face changes (reaction: AlCl₃(g) → AlCl₂* + Cl*; crystal: Si; cover of the other sites: H)", "what_changes": "the face", "here": "(001)-2×1, at the two atoms of one dimer (bare Si and bare Si)"}, {"series": "dissociative adsorption, as the cover of the other sites changes (reaction: AlCl₃(g) → AlCl₂* + Cl*; crystal: Si; face: (001)-2×1; at the two atoms of one dimer (bare Si and bare Si))", "what_changes": "the cover of the other sites", "here": "H"}, {"series": "dissociative adsorption, as the site changes (reaction: AlCl₃(g) → AlCl₂* + Cl*; crystal: Si; face: (001)-2×1; cover of the other sites: H)", "what_changes": "the site", "here": "at the two atoms of one dimer (bare Si and bare Si)"}], "method": {"slab": "The slab has 7 atomic layers, and was built at the bulk's r²SCAN+rVV10 lattice constants. Its lowest two layers are held, as is the underside's ending of H. The top's reconstruction and cover were chosen, and weren't tested against others. For this record DFT relaxed all but the 64 held atoms of the slab's 158 (Si₁₁₂H₄₆), in a periodic cell of 15.37 by 15.37 Å at 90° (2.36 nm²) that is 25 Å high. Any DFT that went into making the slab beforehand, as for its lattice constants, was done in our DFT code, another plane-wave PAW code.", "dft": "Plane-wave PAW DFT in VASP 6.6.1, with a cutoff of 500 eV, the single k-point (0.25, 0.25), Gaussian smearing of 0.02 eV and a dipole correction. Each gas is one molecule in a box, at the same cutoff. The PAW datasets are VASP's Al, Cl_h, H_GW and Si, whose projectors are applied in real space on slabs. Structures were converged on r²SCAN+rVV10's own forces, to 0.03 eV/Å unless a doubt says otherwise, by our optimiser, in which a learned potential only chooses the next point. Each energy is then a single point from a fresh start, with its total moment held at a whole number. Where a closed shell on a slab had orbitals that polarise easily, or a narrow gap, a start with opposed moments was tried too, and a triplet if that won, if the gap was narrow or, in r²SCAN+rVV10, if one atom had filled and empty levels close together. A molecule with a small gap was tried at other total moments. Other methods began from r²SCAN+rVV10's moments, and on a slab kept an open shell's total. The lowest state is given, and that search can miss a lower one. The values in HSE06-D3(BJ), rev-vdW-DF2 and RPBE are such single points on r²SCAN+rVV10's structures, and not those methods' own minima or saddles. RPBE has no dispersion term, so can put a state that dispersion binds, as it does a large adsorbed molecule, far too high. Short launches in RPBE start each run, seed its spins, and print the charges of r²SCAN+rVV10's orbitals, which they then hold still. Their energies and forces, of which VASP can warn, aren't used.", "search": "Paths were searched with the potential PET-MAD (PET-MAD-S 1.6, learned from r²SCAN without spin), with D3(BJ) added. From 2 choices of reacting atoms it relaxed 109 poses with the bonds half made, tried to climb from 15 of them to saddles, and drove the bonds from 10 other starts, and found 10 paths, repeats included. One of the lowest paths was then tried in DFT. Each saddle has a negative curvature in DFT, and was followed down on both sides. A lower path, or another reaction altogether, may exist. Any barrier between the gas and the path's start wasn't searched for in DFT.", "clusters": "A value “on a cluster” is the slab's in HSE06-D3(BJ), plus the named method's less HSE06-D3(BJ)'s on H12AlCl3Si9, which is cut from each structure around the reacting atoms, with H on its 12 cut bonds. A gas is its own cluster. Those runs are PySCF's, all-electron and scalar-relativistic (X2C), with density fitting and no counterpoise correction. The functionals are in x2c-TZVPPall with added diffuse functions, and the VV10 and rVV10 terms are evaluated on densities that were converged without them. Whatever the cluster leaves out, such as most of a molecule's binding by dispersion, stays the hybrid's. As a test of the cut, the change from r²SCAN+rVV10 to HSE06-D3(BJ) in the barrier differs by 0.02 eV between cluster and slab, or 10% of that value. In six other cases, ωB97M-V's values on a cluster lay a mean 0.07 eV (6%) from its values on the whole slab in our DFT code, mostly binding more, and 0.19 eV (25%) for one adsorption.", "zero_point_terms": "They are harmonic, from the vibrations of 10 atoms at and around the reacting bonds, with all the others held. Each is for r²SCAN+rVV10's own states, and needn't suit a method whose value is between others. DFT's are from central differences of 0.03 Å, which soften the turning of an X–H, so that a free H₂'s or HF's reads up to about 200i cm⁻¹. "}, "known_errors": ["This sort of step missed our check against measurements. Against 3 measured activation energies of hydrides' and HCl's sticking on Si(001) and Ge(001), with zero-point terms added and the lowest of our mechanisms for each, r²SCAN+rVV10 was off by 0.33 eV on average (98% of their mean size), and too low in each. On the same structures the error was 0.26 eV (77%) in HSE06-D3(BJ), 0.21 eV (62%) in rev-vdW-DF2, 0.19 eV (57%) in RPBE. An apparent activation energy of sticking is only a rough measure of the saddle's energy from the gas. These checks, and any counts of repeated searches, are from calculations in our DFT code, another code. On our DFT code's structures for 81 cases, VASP's barriers and energies differed from that code's by a mean 0.016 eV in r²SCAN+rVV10 (1.4% of their mean size), by 0.009 eV or less in HSE06-D3(BJ) and RPBE (under 1%), and by 0.031 eV in rev-vdW-DF2 (3%). In the 38 quickest of 64 cases that were repeated whole, r²SCAN+rVV10's values differed by a median 0.013 eV (1%). But three of those searches ended with another path or site, and had values up to fourfold, or 1.5 eV, apart.", "In 94 random steps of this kind, a second search with two to four times the tries found a path more than 0.1 eV lower, or one with no barrier, in 6, where barriers averaged 1.0 eV. Six slower ones hadn't ended, and neither search can find a mechanism that wasn't among its routes.", "In our DFT code, a finer k-mesh moved barriers and reaction energies by under 0.01 eV on average (under 1%), and by 0.17 eV at most.", "Energies are electronic ones, extrapolated to no smearing, with no zero-point, thermal or entropy terms and no spin–orbit coupling. They hold for this slab and coverage, and the slab's size wasn't varied for this case."], "doubts": ["Some of these results are doubtful; see the notes after them."], "reacting_bonds": {"site_and_mechanism": "AlCl₂ goes to a surface Si atom and Cl to the other", "bonds_to_form": ["Al159–Si12", "Cl160–Si11"], "bonds_to_break": ["Al159–Cl160"]}, "outcome": "One saddle was found on the path.", "values": [{"quantity": "barrier", "definition": "The energy of the saddle less that of the path's start.", "eV": {"r²SCAN+rVV10": 0.19, "HSE06-D3(BJ)": 0.17, "rev-vdW-DF2": 0.16, "RPBE": 0.07, "ωB97M-V on a cluster": 0.17}, "agreement": "The slab's 3 methods with dispersion span 0.03 eV, or 16% of r²SCAN+rVV10's value.", "zero_point_term_to_add_eV": {"r²SCAN+rVV10": 0.0}}, {"quantity": "saddle's energy from the gas", "definition": "The energy of the saddle less that of the reactants apart. It's negative where the saddle lies below the gas's level.", "eV": {"r²SCAN+rVV10": -2.12, "HSE06-D3(BJ)": -2.33, "rev-vdW-DF2": -2.02, "RPBE": -1.39, "ωB97M-V on a cluster": -2.22}, "agreement": "The slab's 3 methods with dispersion agree on the sign, and span 0.31 eV, or 15% of r²SCAN+rVV10's value. RPBE, without dispersion, has the same sign as r²SCAN+rVV10.", "zero_point_term_to_add_eV": {"r²SCAN+rVV10": 0.03}}, {"quantity": "reverse barrier", "definition": "The energy of the saddle less that of the path's end.", "eV": {"r²SCAN+rVV10": 0.01, "HSE06-D3(BJ)": 0.02, "rev-vdW-DF2": 0.02, "RPBE": -0.01, "ωB97M-V on a cluster": 0.02}, "agreement": "The slab's 3 methods with dispersion span 0.01 eV.", "zero_point_term_to_add_eV": {"r²SCAN+rVV10": 0.0}}, {"quantity": "adsorption energy", "definition": "The energy of the path's start less that of the reactants apart. It's negative where the gas binds. In that state Si11–Cl160 formed already, though none of the step's bonds has parted. Only places near the reacting sites were searched.", "eV": {"r²SCAN+rVV10": -2.32, "HSE06-D3(BJ)": -2.5, "rev-vdW-DF2": -2.18, "RPBE": -1.46, "ωB97M-V on a cluster": -2.39}, "agreement": "The slab's 3 methods with dispersion agree on the sign, and span 0.32 eV, or 14% of r²SCAN+rVV10's value. RPBE, without dispersion, has the same sign as r²SCAN+rVV10.", "zero_point_term_to_add_eV": {"r²SCAN+rVV10": 0.04}}, {"quantity": "reaction energy", "definition": "The energy of the path's end less that of the reactants apart. It's negative where the step releases energy. The product is the minimum in which this path ends, and may not be the lowest.", "eV": {"r²SCAN+rVV10": -2.14, "HSE06-D3(BJ)": -2.36, "rev-vdW-DF2": -2.04, "RPBE": -1.38, "ωB97M-V on a cluster": -2.24}, "agreement": "The slab's 3 methods with dispersion agree on the sign, and span 0.32 eV, or 15% of r²SCAN+rVV10's value. RPBE, without dispersion, has the same sign as r²SCAN+rVV10.", "zero_point_term_to_add_eV": {"r²SCAN+rVV10": 0.04}}], "rate_constants": {"about": "log₁₀ of rates in s⁻¹ over one saddle at one site, by harmonic transition-state theory. Each takes its method's energies, and r²SCAN+rVV10's quantum vibrations of the atoms that the zero-point terms cover, with those under 50 cm⁻¹ raised to that. The spread is that of the methods with dispersion. It isn't the whole error, since tunnelling, other paths, anharmonic motion and the other atoms' entropy are left out. None is given where a barrier is too low for the theory, or from a molecule that the method binds by under 3kT. They haven't been checked against measurements, and aren't rates of growth or etching.", "tables": [{"of": "From the path's start over the saddle. The molecule can desorb instead, so this doesn't rank gases by how readily they react.", "rates": [{"celsius": 400, "log10_per_second": {"r²SCAN+rVV10": 11.2, "HSE06-D3(BJ)": 11.4, "rev-vdW-DF2": 11.4, "RPBE": 12.1, "ωB97M-V on a cluster": 11.3}, "spread_in_decades": 0.2}, {"celsius": 600, "log10_per_second": {"r²SCAN+rVV10": 11.5, "HSE06-D3(BJ)": 11.6, "rev-vdW-DF2": 11.7, "RPBE": 12.2, "ωB97M-V on a cluster": 11.6}, "spread_in_decades": 0.2}, {"celsius": 800, "log10_per_second": {"r²SCAN+rVV10": 11.7, "HSE06-D3(BJ)": 11.8, "rev-vdW-DF2": 11.9, "RPBE": 12.3, "ωB97M-V on a cluster": 11.8}, "spread_in_decades": 0.2}, {"celsius": 1000, "log10_per_second": {"r²SCAN+rVV10": 11.8, "HSE06-D3(BJ)": 11.9, "rev-vdW-DF2": 12.0, "RPBE": 12.3, "ωB97M-V on a cluster": 11.9}, "spread_in_decades": 0.2}]}]}, "notes": ["HSE06-D3(BJ)'s exact exchange is on VASP's coarser grid (PRECFOCK = Fast). "], "states": {"about": "All of these are r²SCAN+rVV10's, unless a key names another method. An atom's number is its place in the cell, and a bonded neighbour is any atom within about 1.3 times the sum of the covalent radii, which at a saddle can be a mere contact. Energies count from the surface before the step, with any arriving gas far away. An imaginary wavenumber is from DFT's curvature along a direction that the optimiser's model gave, so its size is roughly a lower limit. A slab's gap and edges are those of the whole thin slab at its k-points, surface states and underside included, so they aren't the material's own. Those points omit Γ, so they can overstate even the slab's gap, and serve only to compare states. Where a molecule has no bound empty level, its LUMO is a state of its box. The dipole is the whole cell's, and is positive where its positive end is on top. Bader's charges are left out where their basins were doubtful, and on a slab with covalent bonds between like atoms, where their signs can mislead. Hirshfeld's are on another scale, and are usually several times smaller. ", "in_order": [{"state": "the surface before the step", "is": "a minimum", "bonded_neighbours_Å": {"Si11": "Si12 2.30, Si23 2.38, Si27 2.38", "Si12": "Si11 2.30, Si28 2.33, Si24 2.33"}, "hirshfeld_charges_e": {"Si11": -0.09, "Si12": 0.09}, "gap_eV": {"r²SCAN+rVV10": 1.17, "HSE06-D3(BJ)": 1.55}, "band_edges_from_the_vacuum_eV": {"r²SCAN+rVV10": {"highest_filled": -5.15, "lowest_empty": -3.99}, "HSE06-D3(BJ)": {"highest_filled": -5.34, "lowest_empty": -3.79}}, "dipole_e_Å": 0.14}, {"state": "the arriving gas", "is": "a molecule of AlCl₃", "lengths_Å": {"Al159–Cl160": 2.06}, "bonded_neighbours_Å": {"Al159": "Cl161 2.06, Cl160 2.06, Cl162 2.06", "Cl160": "Al159 2.06"}, "hirshfeld_charges_e": {"Al159": 0.51, "Cl160": -0.17}, "homo_lumo_gap_eV": {"r²SCAN+rVV10": 6.51, "HSE06-D3(BJ)": 7.16}}, {"state": "the path's start", "is": "a minimum", "energy_eV": -2.32, "lengths_Å": {"Al159–Si12": 2.45, "Cl160–Si11": 2.21, "Al159–Cl160": 2.43}, "bonded_neighbours_Å": {"Si11": "Cl160 2.21, Si27 2.34, Si23 2.34, Si12 2.39", "Si12": "Si24 2.36, Si28 2.36, Si11 2.39, Al159 2.45", "Al159": "Cl162 2.10, Cl161 2.10, Cl160 2.43, Si12 2.45", "Cl160": "Si11 2.21, Al159 2.43"}, "hirshfeld_charges_e": {"Si11": 0.09, "Si12": -0.06, "Al159": 0.3, "Cl160": -0.01}, "gap_eV": {"r²SCAN+rVV10": 1.96, "HSE06-D3(BJ)": 2.4}, "dipole_e_Å": -0.34}, {"state": "the saddle", "is": "a saddle", "energy_eV": -2.12, "lengths_Å": {"Al159–Si12": 2.41, "Cl160–Si11": 2.1, "Al159–Cl160": 3.62}, "angles_deg": {"Cl160–Al159–Si12": 71, "Al159–Cl160–Si11": 78}, "bonded_neighbours_Å": {"Si11": "Cl160 2.10, Si23 2.35, Si27 2.35, Si12 2.41", "Si12": "Si28 2.35, Si24 2.36, Si11 2.41, Al159 2.41", "Al159": "Cl161 2.09, Cl162 2.09, Si12 2.41", "Cl160": "Si11 2.10"}, "hirshfeld_charges_e": {"Si11": 0.1, "Si12": -0.06, "Al159": 0.38, "Cl160": -0.11}, "gap_eV": {"r²SCAN+rVV10": 1.97, "HSE06-D3(BJ)": 2.4}, "dipole_e_Å": -0.18}, {"state": "the path's end", "is": "a minimum", "energy_eV": -2.14, "lengths_Å": {"Al159–Si12": 2.41, "Cl160–Si11": 2.09, "Al159–Cl160": 4.02}, "bonded_neighbours_Å": {"Si11": "Cl160 2.09, Si23 2.35, Si27 2.35, Si12 2.41", "Si12": "Si28 2.35, Si24 2.36, Si11 2.41, Al159 2.41", "Al159": "Cl161 2.09, Cl162 2.09, Si12 2.41", "Cl160": "Si11 2.09"}, "hirshfeld_charges_e": {"Si11": 0.1, "Si12": -0.06, "Al159": 0.39, "Cl160": -0.11}, "gap_eV": {"r²SCAN+rVV10": 1.96, "HSE06-D3(BJ)": 2.4}, "dipole_e_Å": -0.14}]}, "structures": {"about": "Positions in Å of the reacting groups and the atoms that hold them, with the vacuum along +z. The slab is periodic in its plane, so two bonded atoms may be printed a cell apart. The minima and saddles are r²SCAN+rVV10's.", "the path's start": "Si11 8.50 7.69 14.79; Si12 10.88 7.69 15.01; Si23 7.78 5.72 13.75; Si24 11.43 5.75 13.78; Si27 7.78 9.66 13.74; Si28 11.43 9.62 13.78; Al159 10.40 7.68 17.40; Cl160 8.01 7.70 16.95; Cl161 10.62 5.88 18.46; Cl162 10.67 9.47 18.47", "the saddle": "Si11 8.44 7.69 14.93; Si12 10.85 7.69 14.97; Si23 7.80 5.75 13.76; Si24 11.43 5.75 13.76; Si27 7.80 9.62 13.76; Si28 11.43 9.62 13.76; Al159 11.38 7.67 17.32; Cl160 7.78 7.71 16.92; Cl161 11.08 5.97 18.49; Cl162 12.24 9.33 18.27", "the path's end": "Si11 8.41 7.69 14.93; Si12 10.82 7.70 14.96; Si23 7.79 5.75 13.75; Si24 11.42 5.76 13.75; Si27 7.79 9.62 13.75; Si28 11.43 9.62 13.75; Al159 11.65 7.66 17.22; Cl160 7.65 7.70 16.87; Cl161 11.06 6.21 18.60; Cl162 13.09 9.06 17.83"}, "notes_on_the_results": {"doubts": ["At the saddle none of the step's own bonds is clearly forming or breaking: each is either well beyond a bond's length or little changed by the unstable mode, in which Cl162 moves most. So it's either a very loose saddle or that of another motion on the way, such as a group's turning. Values that rest on it are this path's, and a better path may lie lower."]}, "run_times": ["relaxations with the learned potential PET-MAD and D3(BJ) (158 atoms): 69 s on 8 vCPUs (AMD EPYC).", "search for the step's paths with the learned potential PET-MAD and D3(BJ) (162 atoms): 3,534 s on 16 vCPUs (AMD EPYC).", "single points of a molecule or a capped cluster in HSE06-D3(BJ), ωB97M-V, r²SCAN+rVV10, in a triple-zeta basis, in PySCF, 2 runs (4 to 21 atoms): 41 to 270 s each on 8 vCPUs (AMD EPYC).", "single points of a molecule or a capped cluster in HSE06-D3(BJ), ωB97M-V, r²SCAN+rVV10, in a triple-zeta basis, in PySCF, 3 runs (25 atoms): 324 to 428 s each on 16 vCPUs (AMD EPYC)."]}